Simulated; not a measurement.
{"formula": "Ga2AsP", "space_group": "I-42d", "property": "vacancy", "of": {"defect": "P vacancy", "charge": 0}, "method": {"name": "r²SCAN supercell, relaxed in a fixed cell", "program": "dft", "known_error": "In 25 pure metals the vacancy's energy was 0.3 eV from the measured one on average and up to 1.1 eV off, and five vacancies other than O's in compounds with a gap were 0.2 to 1.1 eV too low; no alloy or metallic compound was checked, and of magnetic compounds only two oxides, whose O vacancies were 0.3 and 0.9 eV too high."}, "notes": ["It is in a supercell of 64 atoms that repeats every 11.1 Å.", "In the compound the chemical potential of P is at most its element's, and wherever it is lower, the vacancy costs less by as much.", "Only the neutral defect was calculated, though in a crystal with a gap a charged one may cost less.", "The remaining notes are on the crystal's structure and ground state.", "The gap in r²SCAN is typically 20 to 30% too narrow, by our tests."], "structure": {"cell": {"a": 5.558, "c": 11.104}, "sites": [["Ga", "8d", 0.2621, 0.25, 0.125], ["As", "4a", 0, 0, 0], ["P", "4b", 0, 0, 0.5]], "relaxed_in": "r²SCAN", "starting_structure": "a calculated one from the Alexandria database"}, "values": {"formation_energy_with_its_atom_put_in_its_element_eV": 3.86, "the_same_with_no_atom_moved_eV": 4.15, "element_as": "black P (space group Cmce; measured enthalpies usually start from red P or else from white P, which lies higher)", "change_of_net_moment_muB": 0.9}, "ground_state": {"method": "r²SCAN", "program": "dft", "energy_above_hull_meV_per_atom": 3, "magnetic_order": "none"}, "notes_on_the_results": {"notes": ["Relaxing moves the nearest atoms: 4 Ga by 0.23 Å inwards on average. The distances that shorten by 0.4 Å or more, to under 3.6 Å, are 2 Ga–Ga from 3.84 to 3.21 Å.", "The crystal's gap in r²SCAN is 1.65 eV, and the vacancy leaves 1.0 electrons in it, about 0.5 eV above the valence band (from 0.1 to 1.1 eV in this cell), and 5.0 empty states in it, about 1.2 eV above the valence band (from 0.1 to 1.6 eV in this cell).", "A learned potential (PET-OMat) gave DFT its first guess, and found no other low minimum by pushing the atoms around this vacancy. From the undistorted crystal, DFT reached the same energy.", "The remaining notes are on the crystal's structure and ground state.", "An estimate puts this formula's other structure higher. It rests on a stored DFT result in the DFT code's r²SCAN+rVV10, shifted by a fit to the scale of the DFT code's r²SCAN. Only the shift depends on a structure that a learned potential relaxed."]}, "run_times": {"this_property": ["The learned potential PET-OMat, relaxations of a supercell with a vacancy (63 atoms, 1 defect position): 44 s on 16 vCPUs (AMD EPYC).", "r²SCAN relaxation in a fixed cell, 5 runs (9 k-points): from 31 s (64 atoms, 4 steps) to 1.8 min (63 atoms, spin-polarised, 9 steps) on 16 vCPUs (AMD EPYC), summing to 4.8 min.", "r²SCAN single point, 6 runs (63 atoms, spin-polarised): from 41 s (16 k-points) to 59 s (9 k-points) on 16 vCPUs (AMD EPYC), summing to 4.8 min.", "r²SCAN single point, 2 runs (8 atoms): 8 s (72 k-points) and 13 s (128 k-points) on 4 vCPUs (AMD EPYC).", "Together these used 2.8 vCPU-hours.", "Its runs, timed or not, include those on the perfect crystal, but not any shared ones behind its element's energy."]}}